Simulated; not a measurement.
{"formula": "Y2Fe2Rh2IrB4", "space_group": "Fmmm", "property": "orbital make-up of the electronic states", "method": {"name": "r²SCAN, with Löwdin's projections of the states", "program": "our DFT code", "known_error": "In our tests on 61 crystals, our DFT code and VASP agreed within 0.05 eV on a centre and 1 point on a share nine times in ten, but another choice of orbitals often changes a share by 10 to 60% of itself, and typically moves a centre by 0.1 eV, or by 0.3 for an early metal's d and 0.7 for a metal's p."}, "notes": ["Our DFT code projects the states on free atoms' orbitals, made orthogonal by Löwdin's method, and our own script averages over energy, so counts and shares are approximate.", "A shell's centre is the mean energy of the middle 80% of its filled states, over all its element's atoms, and its marks are the means around their 10% and 90% points. Its count includes its share of the bonds, so a formally empty shell has one too.", "Energies are from the Fermi level, and states are counted down to −12 eV, or −17 for Y 4d and B 2p. A shell may have gaps between its marks, so its centre is a mean and needn't be a level. Weight in a distant band can pull a mark far out, and the centre too.", "Densities of states are of both spins, and are converged to about 5%, except beside narrow peaks and in dips. Those at the Fermi level are averaged over about 0.1 eV, so beside a steep edge they take in its tail.", "The rest of the states lies in shells that aren't named, such as most elements' outer s, or in no orbital, as between the atoms. Most metals' empty p shells aren't projected on, so their neighbours' counts and shares take in part of that weight.", "The d shell of Y is wide enough to take in part of the neighbours' states, so its weight in the filled states and at the Fermi level can be too high.", "These states are calculated without spin–orbit coupling, which would split Ir 5d.", "The remaining notes are on the crystal's structure and ground state.", "r²SCAN puts the magnetic metals Cr, Fe and Co too low in energy beside many of their compounds, so one that has been made can seem unstable, most of all where that element is among its competing phases.", "r²SCAN can give a metal moments that are too large, or that the real one lacks, and can choose the wrong order."], "structure": {"cell": {"a": 5.294, "b": 9.668, "c": 11.393}, "sites": [["Y", "8i", 0, 0, 0.3574], ["Fe", "8e", 0.25, 0.25, 0], ["Rh", "8f", 0.25, 0.25, 0.25], ["Ir", "4a", 0, 0, 0], ["B", "16m", 0, 0.1638, 0.1264]], "relaxed_in": "r²SCAN", "starting_structure": "a calculated one from the Open Quantum Materials Database"}, "values": {"filled_shells": {"Y 4d": {"electrons_per_atom": 1.9, "centre_eV": -3.07, "lower_mark_eV": -7.5, "upper_mark_eV": -0.5}, "Fe 3d": {"electrons_per_atom": 6.7, "centre_eV": -2.85, "lower_mark_eV": -5.1, "upper_mark_eV": -1.0}, "Rh 4d": {"electrons_per_atom": 8.2, "centre_eV": -4.04, "lower_mark_eV": -6.8, "upper_mark_eV": -1.8}, "Ir 5d": {"electrons_per_atom": 7.8, "centre_eV": -3.94, "lower_mark_eV": -6.8, "upper_mark_eV": -1.7}, "B 2p": {"electrons_per_atom": 2.6, "centre_eV": -4.24, "lower_mark_eV": -6.7, "upper_mark_eV": -1.3}}, "states_at_the_fermi_level_per_eV_per_atom": 0.36, "mean_states_per_eV_per_atom_in_ranges_from_the_fermi_level": {"−1.5 to 0 eV": 0.42, "−0.3 to 0 eV": 0.33, "0 to 0.3 eV": 0.44, "0 to 1.5 eV": 0.58}, "shares_at_the_fermi_level_percent": {"Y 4d": 28, "Fe 3d": 24, "B 2p": 18, "Rh 4d": 11, "Ir 5d": 9, "the rest": 10}, "states_at_the_fermi_level_per_eV_per_atom_of_its_element": {"Y 4d": 0.55, "Fe 3d": 0.46, "Rh 4d": 0.22, "Ir 5d": 0.37, "B 2p": 0.18}}, "ground_state": {"method": "r²SCAN", "program": "our DFT code", "energy_above_hull_meV_per_atom": 60, "magnetic_order": "antiferromagnetic"}, "notes_on_the_results": {"notes": ["Within 1.5 eV of the Fermi level the density of states, per eV and atom and averaged over about 0.1 eV, is highest (0.72) at +1.35 eV. Within 1.5 eV of the Fermi level it is lowest (0.30) at −0.15 eV."]}, "run_times": {"this_property": ["Our DFT code, r²SCAN single point with density of states (22 atoms, 256 k-points, 1,372-point k-mesh for the density of states, spin-polarised): 64 s on 16 vCPUs (AMD EPYC)."]}}